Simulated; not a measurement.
{"formula": "Sr4CaO5", "space_group": "I4/m", "property": "surface energy and band edges", "of": {"face": "(1 1 0)", "termination": "SrO, with SrO at 1.11 Å and CaO at 2.23 Å beneath it as cut"}, "method": {"name": "r²SCAN on a slab, with HSE06 for the band edges that are marked so", "program": "dft", "known_error": "In our tests on ten faces, ionisation energies were on average 0.4 eV off in HSE06 and 0.8 in r²SCAN, and up to 1.1 and 1.7 too low (MgO), and seven faces' affinities 0.3 and 0.4 eV off on average, and up to 0.9 and 1.2; the surface energy is untested."}, "notes": ["The band edges are the crystal's own, and leave out the face's states in the gap.", "The cut breaks 20.7 Sr–O (2.55 to 2.64 Å) bonds per nm², for the two new faces together.", "The slab is bare and stoichiometric. A learned potential (PET-OMat) chose its cut and starting positions, from which r²SCAN relaxed it, with its middle held. A reconstruction may have been missed.", "The remaining notes are on the crystal's structure and ground state.", "The gap in r²SCAN is typically 20 to 30% too narrow, by our tests."], "caution": "Some of these results are doubtful; see the notes after them.", "values": {"surface_energy_J_per_m2": 1.01, "ionisation_energy_eV": 3.74, "electron_affinity_eV": -0.13, "ionisation_energy_hse06_eV": 4.36, "electron_affinity_hse06_eV": -0.53, "gap_at_face_eV": 2.72, "filled_surface_states_above_valence_top_eV": 0.22, "empty_surface_states_below_conduction_bottom_eV": 0.93, "tensile_surface_stress_averaged_over_directions_N_per_m": 1.0, "outer_atoms_move_out_from_slab_middle_A": {"O": -0.15, "Sr": -0.09}}, "structure": {"cell": {"a": 8.044, "c": 5.101}, "sites": [["Sr", "8h", 0.2021, 0.3995, 0], ["Ca", "2a", 0, 0, 0], ["O", "2b", 0, 0, 0.5], ["O", "8h", 0.0952, 0.7102, 0]], "relaxed_in": "r²SCAN", "starting_structure": "a calculated one from the Alexandria database", "slab": {"atoms": 40, "thickness_A": 22.8, "surface_cell": {"a": 5.1, "b": 6.23, "gamma": 65.9}}}, "ground_state": {"method": "r²SCAN", "program": "dft", "energy_above_hull_meV_per_atom": 20, "magnetic_order": "none"}, "notes_on_the_results": {"notes": ["The lowest of the face's empty states lies only 0.80 eV under the vacuum level, and so may reach well outside the face.", "Another cut of this face gives 0.95 J/m², as the mean of its two sides."]}, "run_times": {"this_property": ["The learned potential PET-OMat, first guess at the structure, which DFT may not use (10 atoms): 13 s on 4 vCPUs (AMD EPYC).", "The learned potential PET-OMat, screening and relaxations of candidate slabs, 3 runs (at most 128 atoms): from 23 s (1 face) to 5.4 min (14 faces) on 16 vCPUs, summing to 7.4 min.", "r²SCAN relaxation in a fixed cell, 8 runs (cell with vacuum): from 14 s (30 atoms, 16 k-points, 5 steps) to 42 s (70 atoms, 8 k-points, 4 steps) on 16 vCPUs (AMD EPYC), summing to 3.9 min.", "r²SCAN single point, 7 runs (cell with vacuum): from 18 s (50 atoms, 9 k-points) to 35 s (70 atoms, 8 k-points) on 16 vCPUs (AMD EPYC), summing to 3.1 min.", "r²SCAN single point, 9 runs: from 10 s (10 atoms, 80 k-points) to 60 s (30 atoms, 16 k-points, cell with vacuum) on 4 vCPUs (AMD EPYC), summing to 3.9 min.", "r²SCAN single point with band energies, 4 runs (cell with vacuum): from 40 s (40 atoms, 16 k-points, bands at 26 k-points) to 78 s (70 atoms, 8 k-points, bands at 18 k-points) on 16 vCPUs (AMD EPYC), summing to 4.1 min.", "r²SCAN single point with band energies (10 atoms, 45 k-points, bands at 1 k-point): 6 s on 4 vCPUs (AMD EPYC).", "HSE06 single point with band energies (10 atoms, 45 k-points, bands at 2 k-points): 12 s on 16 vCPUs (AMD EPYC).", "HSE06 single point, 4 runs (cell with vacuum): from 4.2 min (30 atoms, 9 k-points) to 7.4 min (50 atoms, 3 k-points) on 16 vCPUs (AMD EPYC), summing to 23 min.", "Together these used 12 vCPU-hours.", "These runs were for 4 cuts of its faces together."]}}